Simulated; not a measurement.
{"formula": "AgCu3In4Te8", "space_group": "P1", "property": "surface energy and band edges", "of": {"face": "(1 0 2)", "terminations": ["Te, with Cu2In2Te2 at 0.17 Å beneath it as cut", "2 Te, with AgCuIn2 at 0.15 Å beneath it as cut"]}, "method": {"name": "r²SCAN+rVV10 on a slab, with HSE06 for the band edges that are marked so", "program": "dft", "known_error": "In our tests on ten faces, ionisation energies were on average 0.4 eV off in HSE06 and 0.8 in r²SCAN, and up to 1.1 and 1.7 too low (MgO), and seven faces' affinities 0.3 and 0.4 eV off on average, and up to 0.9 and 1.2; the surface energy is untested."}, "notes": ["The cut breaks 3.6 In–Te (2.80 to 2.82 Å), 2.7 Cu–Te (2.56 to 2.58 Å) and 0.9 Ag–Te (2.76 Å) bonds per nm², for the two new faces together.", "The slab's two sides differ, so its energy and stress are their means, and any pair of numbers is in the order of the terminations.", "The slab is bare and stoichiometric. A learned potential (PET-OMat) chose its cut and starting positions, from which r²SCAN+rVV10 relaxed it, with its middle held. A reconstruction may have been missed.", "The remaining notes are on the crystal's structure and ground state.", "The ground state's two gaps alone don't show whether spin–orbit coupling has inverted the bands.", "r²SCAN+rVV10 puts Cu's and Ag's filled d levels too high, so such a compound's gap is typically 0.6 to 1.1 eV too narrow, and can close.", "With spin–orbit coupling a gap in r²SCAN+rVV10 is usually too narrow, unless the bands are inverted, so it needn't be nearer the real one than the gap without."], "caution": "Some of these results are doubtful; see the notes after them.", "structure": {"cell": {"a": 6.255, "b": 7.669, "c": 11.719, "alpha": 77.33, "beta": 74.52, "gamma": 65.94}, "sites": [["Ag", "1a", 0, 0, 0], ["Cu", "1a", -0.002, 0.5024, 0.4978], ["Cu", "1a", 0.7463, 0.1274, 0.3798], ["Cu", "1a", 0.7517, 0.6254, 0.8675], ["In", "1a", 0.2471, 0.3764, 0.1273], ["In", "1a", 0.2506, 0.8768, 0.6197], ["In", "1a", 0.5002, 0.2561, 0.7444], ["In", "1a", 0.4981, 0.7466, 0.2529], ["Te", "1a", 0.0875, 0.813, 0.4357], ["Te", "1a", 0.1013, 0.3305, 0.9322], ["Te", "1a", 0.3682, 0.2085, 0.5452], ["Te", "1a", 0.4005, 0.6872, 0.0475], ["Te", "1a", 0.6386, 0.064, 0.1994], ["Te", "1a", 0.6573, 0.5658, 0.6828], ["Te", "1a", 0.8674, 0.9218, 0.8163], ["Te", "1a", 0.8731, 0.4206, 0.3301]], "relaxed_in": "r²SCAN+rVV10", "starting_structure": "a calculated one from the Materials Project", "slab": {"atoms": 80, "thickness_A": 22.1, "surface_cell": {"a": 7.67, "b": 14.68, "gamma": 99.9}}}, "values": {"mean_surface_energy_J_per_m2": 0.45, "ionisation_energy_eV": [4.88, 4.87], "electron_affinity_eV": [4.42, 4.4], "ionisation_energy_hse06_eV": [5.23, 5.22], "electron_affinity_hse06_eV": [4.23, 4.22], "mean_tensile_surface_stress_averaged_over_directions_N_per_m": 0.3, "outer_atoms_move_out_from_slab_middle_A": [{"Te": -0.01}, {"Te": -0.01}]}, "ground_state": {"method": "r²SCAN+rVV10", "program": "dft", "energy_above_hull_meV_per_atom": 2, "magnetic_order": "none"}, "notes_on_the_results": {"notes": ["The values leave out spin–orbit coupling, which takes the crystal's gap from 0.46 to 0.28 eV, and can move both band edges. If it inverts the bands, the real face may have states that cross the gap.", "Another cut of this face gives 0.45 J/m², as the mean of its two sides."]}, "run_times": {"this_property": ["The learned potential PET-OMat, first guess at the structure, which DFT may not use (16 atoms): 7 s on 4 vCPUs (AMD EPYC).", "The learned potential PET-OMat, screening and relaxations of candidate slabs, 5 runs (at most 128 atoms): from 87 s (1 face) to 6.0 min (20 faces) on 16 vCPUs (AMD EPYC), summing to 13 min.", "r²SCAN+rVV10 single point, 31 runs: from 21 s (16 atoms, 80 k-points) to 12 min (128 atoms, 15 k-points, cell with vacuum) on 16 vCPUs, summing to 1.7 h.", "r²SCAN+rVV10 single point, 2 runs (16 atoms): 85 s (64 k-points) and 2.5 min (96 k-points) on 4 vCPUs (Intel Xeon).", "r²SCAN+rVV10 relaxation in a fixed cell, 8 runs (cell with vacuum): from 73 s (48 atoms, 6 k-points, 5 steps) to 6.7 min (128 atoms, 4 k-points, 7 steps) on 16 vCPUs (AMD EPYC), summing to 27 min.", "r²SCAN+rVV10 single point with band energies, 6 runs: from 15 s (16 atoms, 40 k-points, bands at 1 k-point) to 11 min (128 atoms, 6 k-points, bands at 10 k-points, cell with vacuum) on 16 vCPUs (AMD EPYC), summing to 33 min.", "HSE06 single point with band energies (16 atoms, 32 k-points, bands at 3 k-points): 53 s on 32 vCPUs (AMD EPYC).", "HSE06 single point (16 atoms, 32 k-points): 6.6 min on 32 vCPUs (AMD EPYC).", "HSE06 single point, 2 runs (48 atoms, 6 k-points, cell with vacuum): 9.2 to 15 min each on 16 vCPUs.", "Together these used 58 vCPU-hours.", "These runs were for 8 cuts of its faces together."]}}